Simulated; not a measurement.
{"formula": "TiFeCoGa", "space_group": "F-43m", "property": "orbital make-up of the electronic states", "method": {"name": "r²SCAN, with Löwdin's projections of the states", "program": "our DFT code", "known_error": "In our tests on 61 crystals, our DFT code and VASP agreed within 0.05 eV on a centre and 1 point on a share nine times in ten, but another choice of orbitals often changes a share by 10 to 60% of itself, and typically moves a centre by 0.1 eV, or by 0.3 for an early metal's d and 0.7 for a metal's p."}, "notes": ["Our DFT code projects the states on free atoms' orbitals, made orthogonal by Löwdin's method, and our own script averages over energy, so counts and shares are approximate.", "A shell's centre is the mean energy of the middle 80% of its filled states, over all its element's atoms, and its marks are the means around their 10% and 90% points. Its count includes its share of the bonds, so a formally empty shell has one too.", "Energies are from the valence-band top, and states are counted down to −12 eV, or −17 for Ti 3d, Ga 4s and Ga 4p. A shell may have gaps between its marks, so its centre is a mean and needn't be a level. Weight in a distant band can pull a mark far out, and the centre too.", "The shares of the highest filled and the lowest empty state are means over any states that are degenerate with them. Those within 0.3 eV can differ, since a flatter band nearby can outweigh that state.", "The rest of the states lies in shells that aren't named, such as most elements' outer s, or in no orbital, as between the atoms. Most metals' empty p shells aren't projected on, so their neighbours' counts and shares take in part of that weight.", "The remaining notes are on the crystal's structure and ground state.", "r²SCAN puts the magnetic metals Cr, Fe and Co too low in energy beside many of their compounds, so one that has been made can seem unstable, most of all where that element is among its competing phases.", "In an intermetallic compound, boride, carbide or silicide of a transition metal, the gap in r²SCAN can be too wide as well as too narrow."], "values": {"filled_shells": {"Ti 3d": {"electrons_per_atom": 2.9, "centre_eV": -2.63, "lower_mark_eV": -5.3, "upper_mark_eV": -1.2}, "Fe 3d": {"electrons_per_atom": 7.0, "centre_eV": -1.8, "lower_mark_eV": -3.6, "upper_mark_eV": -1.0}, "Co 3d": {"electrons_per_atom": 7.9, "centre_eV": -2.28, "lower_mark_eV": -3.8, "upper_mark_eV": -1.2}, "Ga 4s": {"electrons_per_atom": 1.2, "centre_eV": -7.93, "lower_mark_eV": -9.4, "upper_mark_eV": -3.9}, "Ga 4p": {"electrons_per_atom": 2.7, "centre_eV": -3.85, "lower_mark_eV": -5.9, "upper_mark_eV": -1.6}}, "shares_within_0.3_eV_of_the_valence_band_top_percent": {"Fe 3d": 32, "Ti 3d": 32, "Co 3d": 26, "Ga 4p": 2, "the rest": 7}, "shares_within_0.3_eV_of_the_conduction_band_bottom_percent": {"Fe 3d": 45, "Co 3d": 38, "Ti 3d": 10, "Ga 4p": 4, "the rest": 2}, "shares_of_the_highest_filled_state_percent": {"Ti 3d": 44, "Fe 3d": 25, "Co 3d": 21, "the rest": 9}, "shares_of_the_lowest_empty_state_percent": {"Fe 3d": 53, "Co 3d": 45, "Ti 3d": 2}}, "structure": {"cell": {"a": 5.758}, "sites": [["Ti", "4a", 0, 0, 0], ["Fe", "4c", 0.25, 0.25, 0.25], ["Co", "4d", 0.75, 0.75, 0.75], ["Ga", "4b", 0.5, 0.5, 0.5]], "relaxed_in": "r²SCAN", "starting_structure": "a calculated one from the Materials Project"}, "ground_state": {"method": "r²SCAN", "program": "our DFT code", "energy_above_hull_meV_per_atom": 43, "magnetic_order": "none"}, "run_times": {"this_property": ["Our DFT code, r²SCAN single point with density of states (4 atoms, 11×11×11 k-mesh, 17×17×17 k-mesh for the density of states): 15 s on 4 vCPUs (AMD EPYC)."]}}